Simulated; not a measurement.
{"formula": "CaIrZn3", "space_group": "Cmcm", "property": "plasma frequency and Fermi velocity", "method": {"name": "r²SCAN", "program": "The DFT code and BoltzTraP2 26.3.1", "known_error": "In our tests on 28 metals, its plasma frequencies missed the measured ones by 13% in the median and were mostly too high, most of all in the magnets Fe and FeSn, at 1.7 and 2.6 times the measured."}, "notes": ["BoltzTraP2 interpolated the bands from 1269 irreducible k-points. The sums over the Fermi surface are at 300 K, without spin–orbit coupling. The plasma frequency is Drude's, unscreened. All electrons are taken to have one mean free path λ, which isn't calculated. Correlations that make electrons heavier are left out."], "caution": "The crystal's structure or ground state is in some doubt; see the notes after the results.", "structure": {"cell": {"a": 5.516, "b": 11.859, "c": 5.501}, "sites": [["Ca", "4c", 0, 0.401, 0.25], ["Ir", "4a", 0, 0, 0], ["Zn", "4c", 0, 0.8142, 0.25], ["Zn", "8g", 0.2398, 0.1427, 0.25]], "relaxed_in": "r²SCAN", "starting_structure": "a calculated one from the Alexandria database"}, "values": {"plasma_frequency_eV": 3.82, "rms_fermi_velocity_1e5_m_per_s": 4.48, "resistivity_times_mean_free_path_1e-16_ohm_m2": 16.6, "lowest_plasma_frequency_eV": 3.73, "highest_plasma_frequency_eV": 3.92, "resistivity_times_mean_free_path_along_best_axis_1e-16_ohm_m2": 16.3, "resistivity_times_mean_free_path_along_worst_axis_1e-16_ohm_m2": 17.3}, "ground_state": {"method": "r²SCAN", "program": "dft", "energy_above_hull_meV_per_atom": 100, "magnetic_order": "none"}, "notes_on_the_results": {"notes": ["The plasma frequency is 3.92 eV along a, 3.82 along b and 3.73 along c, with a root mean square of 3.82. On their own k-mesh, these sums have 0.50 states per eV and atom at the Fermi level.", "The resistivity times λ is 16.3 × 10⁻¹⁶ Ω m² along a, 16.3 along c and 17.3 along b, with a harmonic mean of 16.6.", "The remaining notes are on the crystal's structure and ground state.", "Another structure of this formula, one from OQMD in space group P4/nmm, lies 60 meV per atom below the crystal."]}, "run_times": {"this_property": ["r²SCAN single point with band energies, 7 runs (10 atoms, 256 k-points): from 9 s (bands at 483 k-points) to 46 s (bands at 1,269 k-points) on 16 vCPUs, summing to 3.1 min.", "BoltzTraP2, band interpolation and Boltzmann transport, 4 runs (10 atoms): from 4 s (6 bands, 80 irreducible k-points) to 9 s (7 bands, 1,269 irreducible k-points) on 4 vCPUs (Intel Xeon), summing to 21 s.", "Together these used 51 vCPU-minutes."]}}